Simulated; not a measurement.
{"formula": "BaPb2BrF5", "space_group": "P4/nmm", "property": "phonon spectrum", "method": {"name": "harmonic phonons by finite displacements in r²SCAN", "program": "The DFT code for the forces and phonopy 4.13 for the interpolation, with our own scripts for the force constants and sums", "known_error": "In our tests of r²SCAN on insulators without moments, the highest optical frequency at Γ, without any longitudinal shift, was typically 1.3% from the measured one (91 crystals) and the entropy at 298 K 1.2% (62), with nine in ten within about 6 and 4%, but one soft polar mode was 30% too low."}, "notes": ["The force constants are from frozen waves at 6 distinct wavevectors, on a superlattice that is at least 11 Å across.", "The LO–TO splitting is from Born charges and ε∞ found by perturbation theory with r²SCAN.", "The optical frequencies at Γ are without the shift of the longitudinal modes.", "The sums over the modes are given whether or not the crystal survives to each temperature, and leave out anharmonicity and thermal expansion.", "An instability between the calculated wavevectors could be missed, as could a weak one to a uniform strain.", "The Debye temperature is that of a Debye spectrum with the same mean frequency, and can lie far from the usual one, which rests on the sound waves.", "The dispersion's lines are in the reciprocal axes of the conventional cell, and run from Γ up to the wave that doubles the primitive cell. A point with * is interpolated, which is least sure for the lowest branches, and can make a real mode imaginary. At ζ = 0 the longitudinal modes have their shift for that direction.", "The vibrations are calculated without spin–orbit coupling, which can shift them with such heavy atoms.", "The remaining notes are on the crystal's structure and ground state.", "Without spin–orbit coupling, the gap in r²SCAN of a halide of Tl or Pb is typically about 10% too narrow.", "With spin–orbit coupling a gap in r²SCAN is usually too narrow, so it needn't be nearer the real one than the gap without."], "structure": {"origin_choice": 2, "cell": {"a": 5.954, "c": 9.731}, "sites": [["Ba", "2a", 0.75, 0.25, 0], ["Pb", "2c", 0.25, 0.25, 0.2752], ["Pb", "2c", 0.25, 0.25, 0.6795], ["Br", "2b", 0.75, 0.25, 0.5], ["F", "2c", 0.25, 0.25, 0.0387], ["F", "8j", 0.0156, 0.0156, 0.8137]], "relaxed_in": "r²SCAN", "starting_structure": "a calculated one from the Materials Project"}, "values": {"has_imaginary_modes": false, "highest_frequency_cm-1": 392, "optical_frequencies_at_gamma_cm-1": [39, 39, 52, 52, 59, 59, 64, 66, 68, 68, 72, 72, 76, 85, 86, 94, 94, 94, 110, 110, 111, 124, 136, 136, 141, 141, 142, 171, 171, 175, 175, 215, 215, 220, 229, 238, 238, 238, 247, 251, 276, 281, 283, 307, 307, 310, 310, 313, 354, 378, 380], "highest_longitudinal_frequency_at_gamma_cm-1": 382, "frequencies_at_zone_boundary_cm-1": {"Z": [16, 16, 33, 33, 37, 54, 54, 58, 61, 61, 66, 67, 67, 73, 73, 79, 90, 93, 94, 94, 101, 110, 110, 112, 124, 136, 136, 141, 141, 142, 171, 171, 175, 175, 215, 215, 220, 228, 238, 238, 241, 247, 273, 281, 283, 307, 307, 308, 310, 310, 355, 362, 373, 392], "R": [38, 38, 50, 50, 51, 51, 59, 59, 64, 64, 68, 68, 72, 72, 74, 74, 84, 84, 90, 90, 105, 105, 124, 124, 135, 135, 149, 149, 167, 167, 169, 169, 186, 186, 204, 204, 220, 220, 227, 227, 229, 229, 274, 274, 297, 297, 309, 309, 318, 318, 349, 349, 376, 376], "M": [42, 42, 48, 48, 55, 55, 57, 57, 62, 62, 62, 62, 65, 65, 72, 72, 77, 77, 100, 100, 123, 123, 127, 127, 131, 131, 140, 140, 161, 161, 174, 174, 182, 182, 216, 216, 220, 220, 229, 229, 249, 249, 272, 272, 284, 284, 308, 308, 329, 329, 344, 344, 356, 356], "A": [43, 43, 48, 48, 54, 54, 58, 58, 59, 59, 63, 63, 65, 65, 75, 75, 81, 81, 92, 92, 123, 123, 130, 130, 130, 130, 139, 139, 161, 161, 175, 175, 181, 181, 216, 216, 222, 222, 229, 229, 249, 249, 272, 272, 284, 284, 307, 307, 329, 329, 340, 340, 360, 360], "X": [47, 47, 48, 48, 51, 51, 60, 60, 64, 64, 67, 67, 69, 69, 72, 72, 84, 84, 90, 90, 107, 107, 123, 123, 136, 136, 149, 149, 167, 167, 172, 172, 186, 186, 204, 204, 218, 218, 227, 227, 231, 231, 273, 273, 297, 297, 309, 309, 321, 321, 356, 356, 368, 368]}, "dispersion_cm-1": {"(ζ, 0, 0)": {"ζ = 0": [0, 0, 0, 39, 39, 52, 59, 59, 64, 66, 67, 68, 72, 72, 73, 76, 85, 86, 94, 94, 96, 110, 110, 111, 124, 136, 136, 141, 142, 161, 171, 175, 175, 213, 215, 220, 229, 238, 238, 238, 247, 249, 251, 276, 281, 283, 307, 307, 310, 313, 354, 362, 378, 380], "ζ = 1/4*": [23, 30, 40, 44, 49, 56, 60, 60, 62, 64, 65, 68, 71, 72, 73, 76, 79, 86, 88, 93, 104, 110, 115, 121, 132, 133, 140, 145, 147, 168, 169, 173, 186, 201, 202, 210, 224, 229, 230, 234, 242, 243, 258, 279, 289, 290, 308, 308, 310, 334, 342, 361, 374, 375], "ζ = 1/2": [47, 47, 48, 48, 51, 51, 60, 60, 64, 64, 67, 67, 69, 69, 72, 72, 84, 84, 90, 90, 107, 107, 123, 123, 136, 136, 149, 149, 167, 167, 172, 172, 186, 186, 204, 204, 218, 218, 227, 227, 231, 231, 273, 273, 297, 297, 309, 309, 321, 321, 356, 356, 368, 368]}, "(ζ, ζ, 0)": {"ζ = 0": [0, 0, 0, 39, 39, 52, 59, 59, 64, 66, 67, 68, 72, 72, 73, 76, 85, 86, 94, 94, 96, 110, 110, 111, 124, 136, 136, 141, 142, 161, 171, 175, 175, 213, 215, 220, 229, 238, 238, 238, 247, 249, 251, 276, 281, 283, 307, 307, 310, 313, 354, 362, 378, 380], "ζ = 1/4*": [29, 33, 43, 55, 55, 56, 59, 61, 62, 62, 64, 65, 68, 71, 72, 74, 74, 81, 86, 108, 110, 115, 117, 125, 127, 130, 140, 148, 156, 160, 177, 179, 185, 192, 194, 213, 223, 229, 231, 231, 236, 239, 267, 274, 290, 290, 302, 309, 319, 337, 343, 357, 368, 369], "ζ = 1/2": [42, 42, 48, 48, 55, 55, 57, 57, 62, 62, 62, 62, 65, 65, 72, 72, 77, 77, 100, 100, 123, 123, 127, 127, 131, 131, 140, 140, 161, 161, 174, 174, 182, 182, 216, 216, 220, 220, 229, 229, 249, 249, 272, 272, 284, 284, 308, 308, 329, 329, 344, 344, 356, 356]}, "(0, 0, ζ)": {"ζ = 0": [0, 0, 0, 39, 39, 52, 52, 59, 59, 64, 68, 68, 72, 72, 76, 84, 85, 94, 94, 94, 96, 110, 110, 111, 124, 136, 136, 141, 141, 142, 171, 171, 175, 175, 215, 215, 220, 229, 238, 238, 238, 247, 276, 281, 283, 307, 307, 308, 310, 310, 354, 368, 378, 382], "ζ = 1/4*": [10, 10, 23, 36, 36, 54, 54, 60, 60, 65, 68, 68, 69, 73, 73, 79, 89, 93, 94, 94, 98, 110, 110, 111, 124, 136, 136, 141, 141, 142, 171, 171, 175, 175, 215, 215, 220, 229, 238, 238, 240, 247, 274, 281, 283, 307, 307, 308, 310, 310, 354, 365, 374, 388], "ζ = 1/2": [16, 16, 33, 33, 37, 54, 54, 58, 61, 61, 66, 67, 67, 73, 73, 79, 90, 93, 94, 94, 101, 110, 110, 112, 124, 136, 136, 141, 141, 142, 171, 171, 175, 175, 215, 215, 220, 228, 238, 238, 241, 247, 273, 281, 283, 307, 307, 308, 310, 310, 355, 362, 373, 392]}}, "density_of_states": {"bin_width_cm-1": 20, "percent_of_modes": [0, 3, 12, 16, 5, 5, 7, 6, 5, 4, 4, 9, 2, 3, 4, 5, 2, 4, 3, 1]}, "mean_frequency_cm-1": 166, "mean_frequency_by_element_cm-1": {"Ba": 94, "Pb": 84, "Br": 67, "F": 233}, "debye_temperature_of_the_mean_frequency_K": 318, "widest_gap_cm-1": 0, "zero_point_energy_meV_per_atom": 30.8, "vibrational_free_energy_meV_per_atom": {"50 K": 30, "100 K": 24, "200 K": 2, "298 K": -31, "600 K": -175, "1000 K": -426}, "vibrational_entropy_J_per_K_mol_atoms": {"50 K": 5.9, "100 K": 14.6, "200 K": 27.8, "298 K": 36.8, "600 K": 53.6, "1000 K": 66.2}, "isochoric_heat_capacity_J_per_K_mol_atoms": {"50 K": 9.1, "100 K": 16.0, "200 K": 21.6, "298 K": 23.3, "600 K": 24.5, "1000 K": 24.8}, "isochoric_specific_heat_at_298_K_J_per_g_K": 0.288, "mean_on_site_force_constant_N_per_m": {"Ba": 87, "Pb": 120, "Br": 24, "F": 68}, "rms_displacement_along_one_axis_at_298_K_Å": {"Ba": 0.113, "Pb": 0.107, "Br": 0.155, "F": 0.131}, "rms_displacement_along_one_axis_at_0_K_Å": {"Ba": 0.04, "Pb": 0.036, "Br": 0.058, "F": 0.068}, "rms_displacement_by_axis_at_298_K_Å": {"Ba": {"c": 0.107, "perpendicular to c": 0.116}, "Pb": {"c": 0.106, "perpendicular to c": 0.107}, "Br": {"c": 0.163, "perpendicular to c": 0.151}, "F": {"c": 0.13, "perpendicular to c": 0.132}}}, "ground_state": {"method": "r²SCAN", "program": "dft", "energy_above_hull_meV_per_atom": 0, "magnetic_order": "none"}, "notes_on_the_results": {"notes": ["The zone's boundary is listed only where a wave doubles the cell. The softest mode there has 66% of its kinetic energy on Pb, 22% on Ba and 12% on F, and moves the atoms mostly perpendicular to c.", "The spectrum has no gap wider than 6 cm⁻¹."]}, "run_times": {"this_property": ["r²SCAN single point, 15 runs (18 atoms, 32 k-points): 16 to 29 s each on 4 vCPUs (AMD EPYC), summing to 6.8 min.", "r²SCAN single point, 32 runs (36 atoms, 16 k-points): 14 to 20 s each on 16 vCPUs (AMD EPYC), summing to 8.8 min.", "r²SCAN DFPT permittivity and Born charges with their ground state (18 atoms, 36 k-points, further k-points of its own for the field's response): 16 s on 16 vCPUs (AMD EPYC).", "phonopy, phonon spectrum and thermal properties from given force constants (18 atoms): 3 s on 4 vCPUs (Intel Xeon).", "phonopy, phonon density of states from given force constants (18 atoms): 2 s on 4 vCPUs (Intel Xeon).", "phonopy, phonon dispersion from given force constants (18 atoms): 1 s on 4 vCPUs (Intel Xeon).", "Together these used 2.9 vCPU-hours."]}}